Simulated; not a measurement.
{"material": "amorphous Ca₀.₉Ta₀.₁O₁.₁₅ on GaN", "family": "amorphous insulators on GaN and silicon carbide", "design": {"channel": "GaN", "host": "Ca", "guest": "Ta", "share": 0.1, "nitrogen": 0}, "what": "one periodic stack of amorphous Ca₀.₉Ta₀.₁O₁.₁₅ and GaN(0001), with two interfaces", "formula": "Ca50Ga120Ta6H18N120O74", "method": "Quenched from the melt with the learned potential PET-MAD, and partly relaxed in r²SCAN with the channel's inner planes held. The barriers use this stack's line-up, HSE06 edges for the channel, and dielectric-dependent PBE0 edges for the vibrating glass. The channel is two mirrored halves, whose backs are capped with hydrogen and face each other across a gap.", "check_against_measurements": {"summary": "Barriers for holes were compared with 18 photoemission values from three groups, mostly of simple oxides on GaN. A change of insulator within one group's values was 0.63 eV off, against 1.03 eV for predicting no change, but among the metal oxides alone it was hardly better than predicting no change. Barriers for electrons failed the same check (1.6 eV off, no better than no change), and oxynitrides, the interface's own dipole and the other properties are unchecked.", "properties": {"barrier for holes": {"bar": "missed, with an error in a change of 0.63 eV, where 0.5 was allowed and predicting no change gives 1.03", "least_change_taken_as_resolved": "0.65 eV"}}, "failed": {"barrier for electrons": "an error in a change of 1.63 eV, against a bar of 0.50 and 1.60 for predicting no change"}}, "known_limit": "Against 12 measured cases on GaN and SiC, ten of this method's conduction edges were within about 0.8 eV, as often high as low. MgO's was about 3 eV too low, and that of an oxide of Al and Ti 1.5 eV too high. So a change in the barrier for electrons between insulators was no better than predicting none.", "caveats": ["By our own rule, a cell is partly crystallised if its cations' strongest Bragg peak is over half a perfect crystal's. Glassy ones have 0.15 to 0.4 of it, and some lie between.", "The hybrid's gaps of these glasses can miss those of real films by about 2 eV either way. Silica's is 9.9 eV against a measured 8.9 (Afanas'ev and Stesmans, 2000), and MgO's barriers on GaN are 2.3 eV for holes and 0.1 for electrons, against a measured 1.2 and 2.8 (Supardan and colleagues, 2019)."], "quench_ps": 13.8, "partly_crystallised": false, "strongest_bragg_peak_of_the_cations": 0.28, "barriers_ev": {"electrons": 1.533, "holes": 0.517}, "r2scan_gap_at_one_k_point_ev": 1.83, "largest_force_left_ev_angstrom": 0.415, "structure_from_learned_potential": {"lattice_angstrom": [[9.567, 5.524, 0.0], [-9.567, 5.524, 0.0], [0.0, 0.0, 51.045]], "sites_fractional": [["Ga", 0.003, 0.4987, 0.5425], ["Ga", 0.1648, 0.8274, 0.5503], ["Ga", 0.0044, 0.0027, 0.5504], ["Ga", 0.166, 0.3289, 0.5527], ["Ga", 0.3338, 0.6634, 0.5515], ["Ga", 0.3316, 0.1622, 0.5525], ["Ga", 0.5022, 0.4999, 0.5496], ["Ga", 0.6742, 0.8353, 0.5506], ["Ga", 0.498, 0.9951, 0.5509], ["Ga", 0.6641, 0.3293, 0.5425], ["Ga", 0.8296, 0.6643, 0.5493], ["Ga", 0.831, 0.1752, 0.5508], ["N", 0.1694, 0.6645, 0.5362], ["N", 0.3314, 0.9959, 0.5378], ["N", 0.1707, 0.1682, 0.5375], ["N", 0.3323, 0.4959, 0.5382], ["N", 0.5016, 0.8301, 0.538], ["N", 0.498, 0.3303, 0.5371], ["N", 0.6668, 0.6656, 0.5364], ["N", 0.8377, 0.0086, 0.5379], ["N", 0.6619, 0.1622, 0.5361], ["N", 0.8337, 0.4976, 0.5366], ["N", 0.9976, 0.8301, 0.5376], ["N", 0.0029, 0.3322, 0.5369], ["Ga", 0.1698, 0.669, 0.498], ["Ga", 0.3335, 0.0002, 0.4996], ["Ga", 0.1674, 0.1671, 0.4996], ["Ga", 0.3324, 0.4993, 0.4998], ["Ga", 0.5004, 0.8327, 0.4997], ["Ga", 0.4967, 0.3324, 0.4983], ["Ga", 0.6662, 0.6671, 0.4987], ["Ga", 0.8341, 0.0007, 0.4996], ["Ga", 0.6659, 0.1635, 0.4979], ["Ga", 0.8335, 0.5014, 0.4971], ["Ga", 0.0003, 0.8339, 0.4992], ["Ga", 0.0009, 0.3306, 0.4983], ["N", 0.0, 0.5, 0.4862], ["N", 0.1667, 0.8333, 0.4862], ["N", 0.0, 0.0, 0.4862], ["N", 0.1667, 0.3333, 0.4862], ["N", 0.3333, 0.6667, 0.4862], ["N", 0.3333, 0.1667, 0.4862], ["N", 0.5, 0.5, 0.4862], ["N", 0.6667, 0.8333, 0.4862], ["N", 0.5, 0.0, 0.4862], ["N", 0.6667, 0.3333, 0.4862], ["N", 0.8333, 0.6667, 0.4862], ["N", 0.8333, 0.1667, 0.4862], ["Ga", 0.0, 0.5, 0.4479], ["Ga", 0.1667, 0.8333, 0.4479], ["Ga", 0.0, 0.0, 0.4479], ["Ga", 0.1667, 0.3333, 0.4479], ["Ga", 0.3333, 0.6667, 0.4479], ["Ga", 0.3333, 0.1667, 0.4479], ["Ga", 0.5, 0.5, 0.4479], ["Ga", 0.6667, 0.8333, 0.4479], ["Ga", 0.5, 0.0, 0.4479], ["Ga", 0.6667, 0.3333, 0.4479], ["Ga", 0.8333, 0.6667, 0.4479], ["Ga", 0.8333, 0.1667, 0.4479], ["N", 0.1667, 0.6667, 0.4354], ["N", 0.3333, 1.0, 0.4354], ["N", 0.1667, 0.1667, 0.4354], ["N", 0.3333, 0.5, 0.4354], ["N", 0.5, 0.8333, 0.4354], ["N", 0.5, 0.3333, 0.4354], ["N", 0.6667, 0.6667, 0.4354], ["N", 0.8333, 1.0, 0.4354], ["N", 0.6667, 0.1667, 0.4354], ["N", 0.8333, 0.5, 0.4354], ["N", 0.0, 0.8333, 0.4354], ["N", 1.0, 0.3333, 0.4354], ["Ga", 0.1667, 0.6667, 0.397], ["Ga", 0.3333, 1.0, 0.397], ["Ga", 0.1667, 0.1667, 0.397], ["Ga", 0.3333, 0.5, 0.397], ["Ga", 0.5, 0.8333, 0.397], ["Ga", 0.5, 0.3333, 0.397], ["Ga", 0.6667, 0.6667, 0.397], ["Ga", 0.8333, 1.0, 0.397], ["Ga", 0.6667, 0.1667, 0.397], ["Ga", 0.8333, 0.5, 0.397], ["Ga", 0.0, 0.8333, 0.397], ["Ga", 1.0, 0.3333, 0.397], ["N", 0.0, 0.5, 0.3845], ["N", 0.1667, 0.8333, 0.3845], ["N", 0.0, 0.0, 0.3845], ["N", 0.1667, 0.3333, 0.3845], ["N", 0.3333, 0.6667, 0.3845], ["N", 0.3333, 0.1667, 0.3845], ["N", 0.5, 0.5, 0.3845], ["N", 0.6667, 0.8333, 0.3845], ["N", 0.5, 0.0, 0.3845], ["N", 0.6667, 0.3333, 0.3845], ["N", 0.8333, 0.6667, 0.3845], ["N", 0.8333, 0.1667, 0.3845], ["Ga", 0.0, 0.5, 0.3461], ["Ga", 0.1667, 0.8333, 0.3461], ["Ga", 0.0, 0.0, 0.3461], ["Ga", 0.1667, 0.3333, 0.3461], ["Ga", 0.3333, 0.6667, 0.3461], ["Ga", 0.3333, 0.1667, 0.3461], ["Ga", 0.5, 0.5, 0.3461], ["Ga", 0.6667, 0.8333, 0.3461], ["Ga", 0.5, 0.0, 0.3461], ["Ga", 0.6667, 0.3333, 0.3461], ["Ga", 0.8333, 0.6667, 0.3461], ["Ga", 0.8333, 0.1667, 0.3461], ["N", 0.1667, 0.6667, 0.3336], ["N", 0.3333, 1.0, 0.3336], ["N", 0.1667, 0.1667, 0.3336], ["N", 0.3333, 0.5, 0.3336], ["N", 0.5, 0.8333, 0.3336], ["N", 0.5, 0.3333, 0.3336], ["N", 0.6667, 0.6667, 0.3336], ["N", 0.8333, 1.0, 0.3336], ["N", 0.6667, 0.1667, 0.3336], ["N", 0.8333, 0.5, 0.3336], ["N", 0.0, 0.8333, 0.3336], ["N", 1.0, 0.3333, 0.3336], ["H", 0.3333, 1.0, 0.3136], ["H", 0.1667, 0.1667, 0.3136], ["H", 0.3333, 0.5, 0.3136], ["H", 0.5, 0.8333, 0.3136], ["H", 0.6667, 0.6667, 0.3136], ["H", 0.6667, 0.1667, 0.3136], ["H", 0.8333, 0.5, 0.3136], ["H", 0.0, 0.8333, 0.3136], ["H", 1.0, 0.3333, 0.3136], ["Ga", 0.9971, 0.5033, 0.0017], ["Ga", 0.1659, 0.8322, 0.0077], ["Ga", 0.0011, 0.9977, 0.9972], ["Ga", 0.1611, 0.3302, 0.9991], ["Ga", 0.3332, 0.6655, 0.9964], ["Ga", 0.3315, 0.1767, 0.9973], ["Ga", 0.5004, 0.5029, 0.0073], ["Ga", 0.6676, 0.8377, 0.9985], ["Ga", 0.4934, 0.998, 0.9956], ["Ga", 0.6645, 0.3302, 0.0012], ["Ga", 0.8318, 0.6644, 0.0023], ["Ga", 0.8295, 0.1662, 0.998], ["N", 0.1701, 0.6668, 0.0131], ["N", 0.3312, 0.0056, 0.0111], ["N", 0.1635, 0.1653, 0.0121], ["N", 0.3306, 0.4995, 0.0122], ["N", 0.4962, 0.8336, 0.0108], ["N", 0.4991, 0.334, 0.0128], ["N", 0.6668, 0.6702, 0.0135], ["N", 0.8364, 0.0013, 0.0116], ["N", 0.6588, 0.1607, 0.0118], ["N", 0.8284, 0.4968, 0.0143], ["N", 0.9981, 0.8322, 0.0134], ["N", 0.9967, 0.3351, 0.0123], ["Ga", 0.1677, 0.6648, 0.0517], ["Ga", 0.3365, 0.0035, 0.0506], ["Ga", 0.1659, 0.166, 0.0501], ["Ga", 0.3305, 0.4999, 0.0511], ["Ga", 0.4994, 0.8337, 0.0493], ["Ga", 0.4998, 0.3316, 0.0516], ["Ga", 0.668, 0.6693, 0.0519], ["Ga", 0.8343, 0.0007, 0.0498], ["Ga", 0.666, 0.1647, 0.0501], ["Ga", 0.8327, 0.4991, 0.0517], ["Ga", 0.9986, 0.8345, 0.0518], ["Ga", 0.9989, 0.3323, 0.0504], ["N", 0.0, 0.5, 0.0634], ["N", 0.1667, 0.8333, 0.0634], ["N", 0.0, 0.0, 0.0634], ["N", 0.1667, 0.3333, 0.0634], ["N", 0.3333, 0.6667, 0.0634], ["N", 0.3333, 0.1667, 0.0634], ["N", 0.5, 0.5, 0.0634], ["N", 0.6667, 0.8333, 0.0634], ["N", 0.5, 0.0, 0.0634], ["N", 0.6667, 0.3333, 0.0634], ["N", 0.8333, 0.6667, 0.0634], ["N", 0.8333, 0.1667, 0.0634], ["Ga", 0.0, 0.5, 0.1018], ["Ga", 0.1667, 0.8333, 0.1018], ["Ga", 0.0, 0.0, 0.1018], ["Ga", 0.1667, 0.3333, 0.1018], ["Ga", 0.3333, 0.6667, 0.1018], ["Ga", 0.3333, 0.1667, 0.1018], ["Ga", 0.5, 0.5, 0.1018], ["Ga", 0.6667, 0.8333, 0.1018], ["Ga", 0.5, 0.0, 0.1018], ["Ga", 0.6667, 0.3333, 0.1018], ["Ga", 0.8333, 0.6667, 0.1018], ["Ga", 0.8333, 0.1667, 0.1018], ["N", 0.1667, 0.6667, 0.1143], ["N", 0.3333, 1.0, 0.1143], ["N", 0.1667, 0.1667, 0.1143], ["N", 0.3333, 0.5, 0.1143], ["N", 0.5, 0.8333, 0.1143], ["N", 0.5, 0.3333, 0.1143], ["N", 0.6667, 0.6667, 0.1143], ["N", 0.8333, 1.0, 0.1143], ["N", 0.6667, 0.1667, 0.1143], ["N", 0.8333, 0.5, 0.1143], ["N", 0.0, 0.8333, 0.1143], ["N", 1.0, 0.3333, 0.1143], ["Ga", 0.1667, 0.6667, 0.1526], ["Ga", 0.3333, 1.0, 0.1526], ["Ga", 0.1667, 0.1667, 0.1526], ["Ga", 0.3333, 0.5, 0.1526], ["Ga", 0.5, 0.8333, 0.1526], ["Ga", 0.5, 0.3333, 0.1526], ["Ga", 0.6667, 0.6667, 0.1526], ["Ga", 0.8333, 1.0, 0.1526], ["Ga", 0.6667, 0.1667, 0.1526], ["Ga", 0.8333, 0.5, 0.1526], ["Ga", 0.0, 0.8333, 0.1526], ["Ga", 1.0, 0.3333, 0.1526], ["N", 0.0, 0.5, 0.1652], ["N", 0.1667, 0.8333, 0.1652], ["N", 0.0, 0.0, 0.1652], ["N", 0.1667, 0.3333, 0.1652], ["N", 0.3333, 0.6667, 0.1652], ["N", 0.3333, 0.1667, 0.1652], ["N", 0.5, 0.5, 0.1652], ["N", 0.6667, 0.8333, 0.1652], ["N", 0.5, 0.0, 0.1652], ["N", 0.6667, 0.3333, 0.1652], ["N", 0.8333, 0.6667, 0.1652], ["N", 0.8333, 0.1667, 0.1652], ["Ga", 0.0, 0.5, 0.2035], ["Ga", 0.1667, 0.8333, 0.2035], ["Ga", 0.0, 0.0, 0.2035], ["Ga", 0.1667, 0.3333, 0.2035], ["Ga", 0.3333, 0.6667, 0.2035], ["Ga", 0.3333, 0.1667, 0.2035], ["Ga", 0.5, 0.5, 0.2035], ["Ga", 0.6667, 0.8333, 0.2035], ["Ga", 0.5, 0.0, 0.2035], ["Ga", 0.6667, 0.3333, 0.2035], ["Ga", 0.8333, 0.6667, 0.2035], ["Ga", 0.8333, 0.1667, 0.2035], ["N", 0.1667, 0.6667, 0.2161], ["N", 0.3333, 1.0, 0.2161], ["N", 0.1667, 0.1667, 0.2161], ["N", 0.3333, 0.5, 0.2161], ["N", 0.5, 0.8333, 0.2161], ["N", 0.5, 0.3333, 0.2161], ["N", 0.6667, 0.6667, 0.2161], ["N", 0.8333, 1.0, 0.2161], ["N", 0.6667, 0.1667, 0.2161], ["N", 0.8333, 0.5, 0.2161], ["N", 0.0, 0.8333, 0.2161], ["N", 1.0, 0.3333, 0.2161], ["H", 0.3333, 1.0, 0.236], ["H", 0.1667, 0.1667, 0.236], ["H", 0.3333, 0.5, 0.236], ["H", 0.5, 0.8333, 0.236], ["H", 0.6667, 0.6667, 0.236], ["H", 0.6667, 0.1667, 0.236], ["H", 0.8333, 0.5, 0.236], ["H", 0.0, 0.8333, 0.236], ["H", 1.0, 0.3333, 0.236], ["O", 0.8176, 0.706, 0.635], ["Ca", 0.772, 0.7449, 0.8385], ["Ca", 0.1801, 0.1712, 0.6133], ["O", 0.2834, 0.1634, 0.6879], ["Ta", 0.8182, 0.4929, 0.947], ["Ta", 0.6705, 0.2073, 0.7634], ["O", 0.5606, 0.6417, 0.6278], ["Ta", 0.7212, 0.8894, 0.8897], ["O", 0.154, 0.3213, 0.5885], ["O", 0.8482, 0.3054, 0.7427], ["O", 0.0314, 0.6334, 0.711], ["O", 0.3407, 0.2042, 0.962], ["O", 0.005, 0.8292, 0.8377], ["O", 0.8842, 0.4073, 0.9234], ["O", 0.2504, 0.1119, 0.794], ["O", 0.6799, 0.2802, 0.6939], ["O", 0.6143, 0.2338, 0.8968], ["O", 0.3586, 0.7954, 0.8039], ["Ca", 0.8043, 0.7875, 0.9389], ["O", 0.3385, 0.1591, 0.5879], ["Ca", 0.976, 0.1444, 0.9415], ["O", 0.509, 0.1857, 0.7479], ["O", 0.8193, 0.2177, 0.5849], ["Ca", 0.7109, 0.0843, 0.7062], ["Ca", 0.5098, 0.934, 0.663], ["Ta", 0.6706, 0.5702, 0.6119], ["Ca", 0.3219, 0.9737, 0.6076], ["Ca", 0.0258, 0.2952, 0.6521], ["Ca", 0.5251, 0.8205, 0.607], ["O", 0.2604, 0.4002, 0.6511], ["Ta", 0.2272, 0.6042, 0.8015], ["O", 0.5439, 0.4887, 0.6907], ["Ca", 0.2991, 0.3644, 0.6972], ["Ca", 0.4076, 0.1697, 0.8829], ["Ca", 0.0251, 0.8253, 0.8818], ["O", 0.4797, 0.1522, 0.8424], ["Ca", 0.3179, 0.4809, 0.7528], ["Ca", 0.9662, 0.1642, 0.7475], ["O", 0.0285, 0.5449, 0.7987], ["O", 0.9877, 0.9624, 0.7327], ["O", 0.6534, 0.8646, 0.6872], ["Ca", 0.2312, 0.9979, 0.945], ["O", 0.4603, 0.9876, 0.96], ["O", 0.1106, 0.1984, 0.8407], ["O", 0.6722, 0.3418, 0.9645], ["Ca", 0.3329, 0.8071, 0.7371], ["O", 0.169, 0.5434, 0.8375], ["O", 0.7068, 0.8407, 0.5855], ["Ca", 0.7932, 0.4412, 0.8848], ["O", 0.8992, 0.0024, 0.9056], ["O", 0.5205, 0.4938, 0.5852], ["Ta", 0.0056, 0.8009, 0.7249], ["O", 0.1523, 0.3273, 0.9639], ["Ca", 0.4552, 0.6076, 0.665], ["O", 0.1502, 0.7904, 0.585], ["Ca", 0.5953, 0.683, 0.7164], ["O", 0.5391, 0.5292, 0.7493], ["O", 0.0226, 0.5005, 0.6577], ["Ca", 0.2516, 0.9655, 0.6717], ["O", 0.1929, 0.2691, 0.7366], ["Ca", 0.7094, 0.6051, 0.777], ["Ca", 0.6543, 0.1594, 0.9352], ["Ca", 0.7793, 0.8828, 0.6517], ["O", 0.0149, 0.9745, 0.9617], ["O", 0.8237, 0.6501, 0.967], ["O", 0.0206, 0.6193, 0.8802], ["Ca", 0.6783, 0.3275, 0.8237], ["Ca", 0.9936, 0.2943, 0.8209], ["O", 0.3624, 0.7289, 0.6444], ["Ca", 0.258, 0.1138, 0.749], ["O", 0.1972, 0.0196, 0.9028], ["O", 0.3583, 0.5986, 0.7094], ["O", 0.6355, 0.9894, 0.9051], ["O", 0.6877, 0.0092, 0.6327], ["Ca", 0.9892, 0.6174, 0.837], ["O", 0.7455, 0.5554, 0.9198], ["Ca", 0.1675, 0.6509, 0.6193], ["Ca", 0.9447, 0.658, 0.6627], ["Ca", 0.1272, 0.1753, 0.8843], ["O", 0.766, 0.8019, 0.7974], ["O", 0.0221, 0.0092, 0.5859], ["O", 0.5795, 0.7242, 0.9082], ["Ca", 0.0453, 0.0716, 0.6904], ["O", 0.8131, 0.6248, 0.5848], ["Ca", 0.4983, 0.8171, 0.9397], ["Ca", 0.3072, 0.2965, 0.8197], ["O", 0.8427, 0.6541, 0.7406], ["Ca", 0.9727, 0.5321, 0.7573], ["O", 0.9208, 0.1276, 0.7905], ["O", 0.8497, 0.3222, 0.8511], ["Ca", 0.6521, 0.113, 0.8661], ["O", 0.6426, 0.4068, 0.6273], ["O", 0.3546, 0.8764, 0.6963], ["O", 0.6225, 0.126, 0.7973], ["Ca", 0.3768, 0.0128, 0.8091], ["O", 0.7029, 0.5147, 0.846], ["O", 0.7041, 0.9269, 0.8543], ["Ca", 0.021, 0.0013, 0.8093], ["O", 0.3794, 0.3482, 0.892], ["O", 0.5073, 0.9981, 0.5865], ["Ca", 0.5885, 0.5444, 0.8881], ["Ca", 0.2208, 0.6529, 0.6836], ["O", 0.0093, 0.8478, 0.6885], ["O", 0.1199, 0.3357, 0.9103], ["Ca", 0.8594, 0.0564, 0.6021], ["Ca", 0.0754, 0.4525, 0.877], ["O", 0.6657, 0.8229, 0.9635], ["Ca", 0.5205, 0.2885, 0.6664], ["O", 0.6656, 0.0332, 0.7501], ["O", 0.3157, 0.6434, 0.961], ["O", 0.13, 0.8142, 0.6382], ["Ca", 0.3205, 0.3561, 0.9345], ["O", 0.2138, 0.6083, 0.762], ["O", 0.7295, 0.396, 0.7782], ["O", 0.2829, 0.4659, 0.7977], ["O", 0.8197, 0.1678, 0.9629], ["O", 0.3237, 0.6541, 0.5871], ["Ca", 0.9876, 0.8176, 0.6054], ["Ca", 0.645, 0.1801, 0.6136], ["Ca", 0.9083, 0.3957, 0.6986], ["Ca", 0.3419, 0.4897, 0.6085], ["O", 0.1692, 0.8692, 0.745], ["O", 0.9924, 0.5484, 0.967], ["O", 0.4488, 0.084, 0.6439], ["O", 0.7927, 0.7601, 0.8819], ["Ca", 0.6145, 0.4046, 0.7244], ["Ca", 0.1103, 0.478, 0.9422], ["O", 0.9923, 0.075, 0.6424], ["Ca", 0.697, 0.957, 0.793], ["O", 0.9447, 0.2099, 0.6945]]}, "structure_after_r2scan": {"lattice_angstrom": [[9.567, 5.524, 0.0], [-9.567, 5.524, 0.0], [0.0, 0.0, 51.045]], "sites_fractional": [["Ga", 0.0028, 0.498, 0.5436], ["Ga", 0.1665, 0.8278, 0.5518], ["Ga", 0.0058, 0.0006, 0.5508], ["Ga", 0.1642, 0.3259, 0.5516], ["Ga", 0.3333, 0.663, 0.5519], ["Ga", 0.3317, 0.1619, 0.5531], ["Ga", 0.5062, 0.4999, 0.5488], ["Ga", 0.6745, 0.8345, 0.5508], ["Ga", 0.4976, 0.9945, 0.5514], ["Ga", 0.6645, 0.3285, 0.5431], ["Ga", 0.8323, 0.6659, 0.5496], ["Ga", 0.8317, 0.1745, 0.5503], ["N", 0.1692, 0.6645, 0.537], ["N", 0.3318, 0.9959, 0.5382], ["N", 0.1707, 0.1656, 0.5373], ["N", 0.3342, 0.496, 0.5384], ["N", 0.5016, 0.8296, 0.5383], ["N", 0.4979, 0.3286, 0.537], ["N", 0.6698, 0.6667, 0.5363], ["N", 0.8389, 0.0074, 0.5381], ["N", 0.6616, 0.1613, 0.5361], ["N", 0.8338, 0.4977, 0.5369], ["N", 0.0004, 0.8297, 0.5377], ["N", 0.0025, 0.3324, 0.5364], ["Ga", 0.1696, 0.6691, 0.4985], ["Ga", 0.3332, 0.0001, 0.5], ["Ga", 0.1675, 0.1664, 0.4996], ["Ga", 0.3327, 0.4995, 0.4999], ["Ga", 0.5004, 0.8327, 0.4999], ["Ga", 0.4967, 0.3319, 0.4984], ["Ga", 0.6669, 0.6675, 0.4987], ["Ga", 0.8345, 0.0007, 0.4998], ["Ga", 0.6655, 0.1634, 0.4981], ["Ga", 0.8336, 0.5015, 0.4975], ["Ga", 0.0009, 0.834, 0.4995], ["Ga", 0.0009, 0.3313, 0.4982], ["N", 0.0, 0.5, 0.4862], ["N", 0.1667, 0.8333, 0.4862], ["N", 0.0, 0.0, 0.4862], ["N", 0.1667, 0.3333, 0.4862], ["N", 0.3333, 0.6667, 0.4862], ["N", 0.3333, 0.1667, 0.4862], ["N", 0.5, 0.5, 0.4862], ["N", 0.6667, 0.8333, 0.4862], ["N", 0.5, 0.0, 0.4862], ["N", 0.6667, 0.3333, 0.4862], ["N", 0.8333, 0.6667, 0.4862], ["N", 0.8333, 0.1667, 0.4862], ["Ga", 0.0, 0.5, 0.4479], ["Ga", 0.1667, 0.8333, 0.4479], ["Ga", 0.0, 0.0, 0.4479], ["Ga", 0.1667, 0.3333, 0.4479], ["Ga", 0.3333, 0.6667, 0.4479], ["Ga", 0.3333, 0.1667, 0.4479], ["Ga", 0.5, 0.5, 0.4479], ["Ga", 0.6667, 0.8333, 0.4479], ["Ga", 0.5, 0.0, 0.4479], ["Ga", 0.6667, 0.3333, 0.4479], ["Ga", 0.8333, 0.6667, 0.4479], ["Ga", 0.8333, 0.1667, 0.4479], ["N", 0.1667, 0.6667, 0.4354], ["N", 0.3333, 1.0, 0.4354], ["N", 0.1667, 0.1667, 0.4354], ["N", 0.3333, 0.5, 0.4354], ["N", 0.5, 0.8333, 0.4354], ["N", 0.5, 0.3333, 0.4354], ["N", 0.6667, 0.6667, 0.4354], ["N", 0.8333, 1.0, 0.4354], ["N", 0.6667, 0.1667, 0.4354], ["N", 0.8333, 0.5, 0.4354], ["N", 0.0, 0.8333, 0.4354], ["N", 1.0, 0.3333, 0.4354], ["Ga", 0.1667, 0.6667, 0.397], ["Ga", 0.3333, 1.0, 0.397], ["Ga", 0.1667, 0.1667, 0.397], ["Ga", 0.3333, 0.5, 0.397], ["Ga", 0.5, 0.8333, 0.397], ["Ga", 0.5, 0.3333, 0.397], ["Ga", 0.6667, 0.6667, 0.397], ["Ga", 0.8333, 1.0, 0.397], ["Ga", 0.6667, 0.1667, 0.397], ["Ga", 0.8333, 0.5, 0.397], ["Ga", 0.0, 0.8333, 0.397], ["Ga", 1.0, 0.3333, 0.397], ["N", 0.0, 0.5, 0.3845], ["N", 0.1667, 0.8333, 0.3845], ["N", 0.0, 0.0, 0.3845], ["N", 0.1667, 0.3333, 0.3845], ["N", 0.3333, 0.6667, 0.3845], ["N", 0.3333, 0.1667, 0.3845], ["N", 0.5, 0.5, 0.3845], ["N", 0.6667, 0.8333, 0.3845], ["N", 0.5, 0.0, 0.3845], ["N", 0.6667, 0.3333, 0.3845], ["N", 0.8333, 0.6667, 0.3845], ["N", 0.8333, 0.1667, 0.3845], ["Ga", 0.0, 0.5, 0.3461], ["Ga", 0.1667, 0.8333, 0.3461], ["Ga", 0.0, 0.0, 0.3461], ["Ga", 0.1667, 0.3333, 0.3461], ["Ga", 0.3333, 0.6667, 0.3461], ["Ga", 0.3333, 0.1667, 0.3461], ["Ga", 0.5, 0.5, 0.3461], ["Ga", 0.6667, 0.8333, 0.3461], ["Ga", 0.5, 0.0, 0.3461], ["Ga", 0.6667, 0.3333, 0.3461], ["Ga", 0.8333, 0.6667, 0.3461], ["Ga", 0.8333, 0.1667, 0.3461], ["N", 0.1667, 0.6667, 0.3336], ["N", 0.3333, 1.0, 0.3336], ["N", 0.1667, 0.1667, 0.3336], ["N", 0.3333, 0.5, 0.3336], ["N", 0.5, 0.8333, 0.3336], ["N", 0.5, 0.3333, 0.3336], ["N", 0.6667, 0.6667, 0.3336], ["N", 0.8333, 1.0, 0.3336], ["N", 0.6667, 0.1667, 0.3336], ["N", 0.8333, 0.5, 0.3336], ["N", 0.0, 0.8333, 0.3336], ["N", 1.0, 0.3333, 0.3336], ["H", 0.3333, 1.0, 0.3136], ["H", 0.1667, 0.1667, 0.3136], ["H", 0.3333, 0.5, 0.3136], ["H", 0.5, 0.8333, 0.3136], ["H", 0.6667, 0.6667, 0.3136], ["H", 0.6667, 0.1667, 0.3136], ["H", 0.8333, 0.5, 0.3136], ["H", 0.0, 0.8333, 0.3136], ["H", 1.0, 0.3333, 0.3136], ["Ga", 0.0014, 0.5071, 0.0015], ["Ga", 0.1673, 0.8338, 0.0067], ["Ga", 0.0037, 0.0008, 0.997], ["Ga", 0.1636, 0.3355, 0.9987], ["Ga", 0.3387, 0.6697, 0.9959], ["Ga", 0.3337, 0.1815, 0.9972], ["Ga", 0.5021, 0.5046, 0.007], ["Ga", 0.6706, 0.8393, 0.9983], ["Ga", 0.4965, 0.0017, 0.9951], ["Ga", 0.6669, 0.3332, 0.0007], ["Ga", 0.8319, 0.6662, 0.0023], ["Ga", 0.8303, 0.1661, 0.9982], ["N", 0.1743, 0.6699, 0.0129], ["N", 0.3326, 0.008, 0.0106], ["N", 0.1653, 0.1696, 0.0119], ["N", 0.3333, 0.503, 0.0122], ["N", 0.5001, 0.8377, 0.0106], ["N", 0.5022, 0.3366, 0.0129], ["N", 0.6678, 0.6717, 0.0138], ["N", 0.8388, 0.0025, 0.0118], ["N", 0.661, 0.164, 0.0117], ["N", 0.8316, 0.4992, 0.014], ["N", 1.0, 0.8343, 0.0131], ["N", 0.9977, 0.3372, 0.0122], ["Ga", 0.1683, 0.6655, 0.0513], ["Ga", 0.3366, 0.0038, 0.0502], ["Ga", 0.1659, 0.1666, 0.0498], ["Ga", 0.3308, 0.5004, 0.0509], ["Ga", 0.5, 0.8343, 0.0491], ["Ga", 0.5002, 0.3319, 0.0514], ["Ga", 0.6679, 0.6695, 0.0518], ["Ga", 0.8346, 0.0007, 0.0498], ["Ga", 0.666, 0.1651, 0.0498], ["Ga", 0.8329, 0.4991, 0.0515], ["Ga", 0.9989, 0.8348, 0.0515], ["Ga", 0.9989, 0.3325, 0.0502], ["N", 0.0, 0.5, 0.0634], ["N", 0.1667, 0.8333, 0.0634], ["N", 0.0, 0.0, 0.0634], ["N", 0.1667, 0.3333, 0.0634], ["N", 0.3333, 0.6667, 0.0634], ["N", 0.3333, 0.1667, 0.0634], ["N", 0.5, 0.5, 0.0634], ["N", 0.6667, 0.8333, 0.0634], ["N", 0.5, 0.0, 0.0634], ["N", 0.6667, 0.3333, 0.0634], ["N", 0.8333, 0.6667, 0.0634], ["N", 0.8333, 0.1667, 0.0634], ["Ga", 0.0, 0.5, 0.1018], ["Ga", 0.1667, 0.8333, 0.1018], ["Ga", 0.0, 0.0, 0.1018], ["Ga", 0.1667, 0.3333, 0.1018], ["Ga", 0.3333, 0.6667, 0.1018], ["Ga", 0.3333, 0.1667, 0.1018], ["Ga", 0.5, 0.5, 0.1018], ["Ga", 0.6667, 0.8333, 0.1018], ["Ga", 0.5, 0.0, 0.1018], ["Ga", 0.6667, 0.3333, 0.1018], ["Ga", 0.8333, 0.6667, 0.1018], ["Ga", 0.8333, 0.1667, 0.1018], ["N", 0.1667, 0.6667, 0.1143], ["N", 0.3333, 1.0, 0.1143], ["N", 0.1667, 0.1667, 0.1143], ["N", 0.3333, 0.5, 0.1143], ["N", 0.5, 0.8333, 0.1143], ["N", 0.5, 0.3333, 0.1143], ["N", 0.6667, 0.6667, 0.1143], ["N", 0.8333, 1.0, 0.1143], ["N", 0.6667, 0.1667, 0.1143], ["N", 0.8333, 0.5, 0.1143], ["N", 0.0, 0.8333, 0.1143], ["N", 1.0, 0.3333, 0.1143], ["Ga", 0.1667, 0.6667, 0.1526], ["Ga", 0.3333, 1.0, 0.1526], ["Ga", 0.1667, 0.1667, 0.1526], ["Ga", 0.3333, 0.5, 0.1526], ["Ga", 0.5, 0.8333, 0.1526], ["Ga", 0.5, 0.3333, 0.1526], ["Ga", 0.6667, 0.6667, 0.1526], ["Ga", 0.8333, 1.0, 0.1526], ["Ga", 0.6667, 0.1667, 0.1526], ["Ga", 0.8333, 0.5, 0.1526], ["Ga", 0.0, 0.8333, 0.1526], ["Ga", 1.0, 0.3333, 0.1526], ["N", 0.0, 0.5, 0.1652], ["N", 0.1667, 0.8333, 0.1652], ["N", 0.0, 0.0, 0.1652], ["N", 0.1667, 0.3333, 0.1652], ["N", 0.3333, 0.6667, 0.1652], ["N", 0.3333, 0.1667, 0.1652], ["N", 0.5, 0.5, 0.1652], ["N", 0.6667, 0.8333, 0.1652], ["N", 0.5, 0.0, 0.1652], ["N", 0.6667, 0.3333, 0.1652], ["N", 0.8333, 0.6667, 0.1652], ["N", 0.8333, 0.1667, 0.1652], ["Ga", 0.0, 0.5, 0.2035], ["Ga", 0.1667, 0.8333, 0.2035], ["Ga", 0.0, 0.0, 0.2035], ["Ga", 0.1667, 0.3333, 0.2035], ["Ga", 0.3333, 0.6667, 0.2035], ["Ga", 0.3333, 0.1667, 0.2035], ["Ga", 0.5, 0.5, 0.2035], ["Ga", 0.6667, 0.8333, 0.2035], ["Ga", 0.5, 0.0, 0.2035], ["Ga", 0.6667, 0.3333, 0.2035], ["Ga", 0.8333, 0.6667, 0.2035], ["Ga", 0.8333, 0.1667, 0.2035], ["N", 0.1667, 0.6667, 0.2161], ["N", 0.3333, 1.0, 0.2161], ["N", 0.1667, 0.1667, 0.2161], ["N", 0.3333, 0.5, 0.2161], ["N", 0.5, 0.8333, 0.2161], ["N", 0.5, 0.3333, 0.2161], ["N", 0.6667, 0.6667, 0.2161], ["N", 0.8333, 1.0, 0.2161], ["N", 0.6667, 0.1667, 0.2161], ["N", 0.8333, 0.5, 0.2161], ["N", 0.0, 0.8333, 0.2161], ["N", 1.0, 0.3333, 0.2161], ["H", 0.3333, 1.0, 0.236], ["H", 0.1667, 0.1667, 0.236], ["H", 0.3333, 0.5, 0.236], ["H", 0.5, 0.8333, 0.236], ["H", 0.6667, 0.6667, 0.236], ["H", 0.6667, 0.1667, 0.236], ["H", 0.8333, 0.5, 0.236], ["H", 0.0, 0.8333, 0.236], ["H", 1.0, 0.3333, 0.236], ["O", 0.8227, 0.6949, 0.6365], ["Ca", 0.822, 0.7715, 0.8397], ["Ca", 0.1772, 0.1723, 0.6146], ["O", 0.254, 0.1391, 0.6972], ["Ta", 0.8323, 0.5, 0.9477], ["Ta", 0.6934, 0.221, 0.767], ["O", 0.5634, 0.6332, 0.6277], ["Ta", 0.7526, 0.917, 0.889], ["O", 0.1485, 0.3132, 0.587], ["O", 0.8655, 0.3085, 0.7461], ["O", 0.0316, 0.6358, 0.7145], ["O", 0.3479, 0.2228, 0.9624], ["O", 0.0588, 0.8419, 0.8334], ["O", 0.8911, 0.3947, 0.9278], ["O", 0.2519, 0.1101, 0.7932], ["O", 0.6992, 0.2891, 0.6954], ["O", 0.6385, 0.2509, 0.8958], ["O", 0.405, 0.8448, 0.7951], ["Ca", 0.8235, 0.799, 0.9388], ["O", 0.3379, 0.1612, 0.5886], ["Ca", 0.992, 0.1668, 0.9419], ["O", 0.5223, 0.1821, 0.7506], ["O", 0.8203, 0.2173, 0.5843], ["Ca", 0.6977, 0.0821, 0.7106], ["Ca", 0.5295, 0.9367, 0.6639], ["Ta", 0.6791, 0.5679, 0.612], ["Ca", 0.327, 0.981, 0.6101], ["Ca", 0.0308, 0.2947, 0.6535], ["Ca", 0.5234, 0.8168, 0.6074], ["O", 0.2538, 0.3704, 0.6439], ["Ta", 0.2804, 0.6454, 0.8001], ["O", 0.5374, 0.468, 0.6883], ["Ca", 0.2686, 0.3417, 0.7006], ["Ca", 0.4327, 0.2007, 0.8835], ["Ca", 0.0724, 0.8343, 0.8802], ["O", 0.4867, 0.1546, 0.8431], ["Ca", 0.3615, 0.5249, 0.751], ["Ca", 0.9972, 0.1826, 0.7495], ["O", 0.0718, 0.5212, 0.8005], ["O", 0.0131, 0.9769, 0.7394], ["O", 0.702, 0.9001, 0.6887], ["Ca", 0.2508, 0.0211, 0.9437], ["O", 0.4675, 0.9958, 0.9594], ["O", 0.1506, 0.3059, 0.8453], ["O", 0.6777, 0.348, 0.9641], ["Ca", 0.4037, 0.8879, 0.7482], ["O", 0.2567, 0.6612, 0.8363], ["O", 0.7043, 0.8399, 0.5857], ["Ca", 0.8463, 0.4438, 0.8863], ["O", 0.9224, 0.0571, 0.9035], ["O", 0.5347, 0.4946, 0.5841], ["Ta", 0.0262, 0.8113, 0.73], ["O", 0.1595, 0.3482, 0.9637], ["Ca", 0.4238, 0.562, 0.6618], ["O", 0.1586, 0.7974, 0.5868], ["Ca", 0.6065, 0.6813, 0.7092], ["O", 0.5802, 0.5594, 0.7446], ["O", 0.0446, 0.5098, 0.6612], ["Ca", 0.2792, 0.98, 0.6774], ["O", 0.2278, 0.3031, 0.7441], ["Ca", 0.7135, 0.6099, 0.7786], ["Ca", 0.6689, 0.1687, 0.9343], ["Ca", 0.7735, 0.8711, 0.6498], ["O", 0.0255, 0.9855, 0.9614], ["O", 0.8177, 0.6488, 0.9673], ["O", 0.0706, 0.6243, 0.88], ["Ca", 0.6815, 0.3442, 0.8259], ["Ca", 0.9683, 0.2865, 0.82], ["O", 0.3755, 0.7307, 0.6474], ["Ca", 0.2737, 0.1265, 0.7476], ["O", 0.218, 0.0398, 0.9012], ["O", 0.3681, 0.5829, 0.7055], ["O", 0.6434, 0.9947, 0.9038], ["O", 0.6895, 0.0061, 0.6314], ["Ca", 0.0188, 0.6153, 0.8367], ["O", 0.7999, 0.5805, 0.918], ["Ca", 0.1797, 0.6547, 0.6245], ["Ca", 0.9595, 0.6646, 0.6665], ["Ca", 0.1429, 0.2021, 0.8843], ["O", 0.7793, 0.8066, 0.7992], ["O", 0.0206, 0.002, 0.5863], ["O", 0.6244, 0.746, 0.9082], ["Ca", 0.0123, 0.0428, 0.6911], ["O", 0.8244, 0.6355, 0.5853], ["Ca", 0.5184, 0.8281, 0.9385], ["Ca", 0.2764, 0.3033, 0.8122], ["O", 0.9124, 0.6931, 0.7566], ["Ca", 0.0002, 0.5422, 0.7608], ["O", 0.9535, 0.1244, 0.7918], ["O", 0.8506, 0.3346, 0.849], ["Ca", 0.6587, 0.1205, 0.8647], ["O", 0.6549, 0.4009, 0.6252], ["O", 0.4125, 0.9068, 0.7017], ["O", 0.6954, 0.1644, 0.8015], ["Ca", 0.338, 0.9955, 0.8158], ["O", 0.7518, 0.5468, 0.8485], ["O", 0.73, 0.9458, 0.8533], ["Ca", 0.0159, 0.9589, 0.7949], ["O", 0.423, 0.3863, 0.8948], ["O", 0.5044, 0.996, 0.587], ["Ca", 0.6385, 0.5661, 0.8878], ["Ca", 0.2484, 0.6805, 0.693], ["O", 0.9815, 0.8294, 0.6941], ["O", 0.1632, 0.3762, 0.9093], ["Ca", 0.8618, 0.0558, 0.6015], ["Ca", 0.1908, 0.506, 0.871], ["O", 0.6738, 0.821, 0.9636], ["Ca", 0.5562, 0.3038, 0.665], ["O", 0.6625, 0.0335, 0.7537], ["O", 0.3336, 0.6555, 0.9604], ["O", 0.1453, 0.826, 0.6427], ["Ca", 0.3458, 0.392, 0.935], ["O", 0.249, 0.6461, 0.7608], ["O", 0.7341, 0.4068, 0.7793], ["O", 0.3626, 0.5322, 0.7971], ["O", 0.8176, 0.1548, 0.9634], ["O", 0.3234, 0.6511, 0.5877], ["Ca", 0.9976, 0.8202, 0.6083], ["Ca", 0.6496, 0.1771, 0.6131], ["Ca", 0.9296, 0.4028, 0.7016], ["Ca", 0.3456, 0.4791, 0.6039], ["O", 0.2091, 0.8963, 0.7414], ["O", 0.0077, 0.5676, 0.9671], ["O", 0.4598, 0.0882, 0.6466], ["O", 0.8514, 0.809, 0.8828], ["Ca", 0.6036, 0.3884, 0.7245], ["Ca", 0.1289, 0.5035, 0.9395], ["O", 0.9842, 0.0659, 0.6427], ["Ca", 0.7075, 0.9606, 0.7964], ["O", 0.998, 0.2389, 0.6976]]}, "definitions": "The barrier for holes is the channel's valence edge less the insulator's, and that for electrons is the insulator's conduction edge less the channel's. By our own rule, the glass's valence edge passes over one filled level for every 20 anions, which in oxides usually puts it 0.2 to 0.7 eV under the highest, and with nitrogen can put it further. Its conduction edge passes over up to as many empty levels that are spread over fewer than ten atoms.", "run_times": ["r²SCAN and HSE06 on the channel's crystal (4 atoms): 11 s on 16 vCPUs (Intel Xeon).", "melt, quench and vibrations of the glass with PET-MAD, 6 runs (121 atoms): 1,080 to 2,805 s each on 4 vCPUs (AMD EPYC, Intel Xeon).", "r²SCAN relaxation of the glass in the DFT code, 6 runs (121 atoms): 363 to 1,570 s each on 16 vCPUs (Intel Xeon).", "levels of the glass in the DFT code, once with HSE06 and twice with dielectric-dependent PBE0, 6 runs (121 atoms): 495 to 1,186 s each on 16 vCPUs (Intel Xeon).", "melt and quench of the insulator on the channel with PET-MAD, 10 runs (298 atoms): 1,281 to 9,546 s each on 16 vCPUs (AMD EPYC).", "r²SCAN relaxation of the stack in the DFT code, 10 runs (388 atoms): 786 to 1,795 s each on 16 vCPUs (Intel Xeon)."]}